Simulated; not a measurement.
{"material": "amorphous SiO₂/largely crystalline HfO₂ with an oxide layer of 75% Pr and 25% Ba", "family": "dipole layers between amorphous silica and largely crystalline hafnia", "design": {"dopant": "Ba", "codopant": "Pr", "share": 75}, "added_cations_1e14_per_cm2": {"Ba": 1.81, "Pr": 5.44}, "method": "Learned potentials made this structure. NEP89 quenched the two films, and PET-MAD relaxed them, and then, with every mass set to 25 u, melted the middle of the stack at 5000 K, held it at 3200 K for 4.5 ps, cooled it to 1400 K in 9 ps and then to 100 K, and relaxed it. r²SCAN in our DFT code at 500 eV (PAW, Γ point, dipole correction) then relaxed it for up to 12 steps, towards 0.12 eV/Å. Atoms tagged 0 stayed where the potentials put them, and those tagged 2 moved as one body. The undoped stacks' and crystalline oxides' values were calculated beforehand in our DFT code, with the same PAW files. A threshold shift is the vacuum step of a blank, which is the same stack with a layer of HfO₂, less this stack's. The learned potential is poor for open 4f shells, so it melted La in place of Pr, and only the DFT relaxation tells the two apart. There Pr is trivalent, with its 4f electrons held in the core, so their levels are left out of the gap.", "check_against_measurements": "This method missed its check: for six elements, differences between mean shifts were 0.32 V off, where 0.25 was allowed and predicting no change gives 0.44. That supports a large change's direction, and not its size. The other quantities are unchecked. No measured shift was compared for Ba. No measured shift was compared for Pr.", "limits": "There is no silicon channel, gate metal or fixed charge, and the layer was put at the interface by hand. The potentials have no explicit long-range electrostatics. PET-MAD's energies favour large dipoles more than r²SCAN's do, so it probably exaggerates differences between layers. The slab's free faces can set its gap. The melt's height is fixed by an assumed volume for each oxide, which the added thickness mostly repeats.", "note": "This is one small glass. Its step scatters from glass to glass by 0.6 to 1.2 V, depending on the layer, so only the mean of many is a prediction. A state's shares are as our DFT code divides it among the atoms, and another division would give other shares.", "caution": "Some of these results are doubtful; see the notes after them.", "zero_of_the_shifts": "The blank only adds HfO₂ to HfO₂, which should shift nothing, yet its vacuum step lies 0.26 ± 0.05 V from that of the stack with no layer, for an unknown cause. So the zero of these shifts is unsure by about that much, and those from the blank were mostly more negative than the measured ones.", "threshold_shift_of_all_cells_V": {"mean": -0.905, "standard_error": 0.081, "cells": 128, "mean_from_the_stack_with_no_layer": -0.641}, "r2SCAN": {"vacuum_step_hafnia_less_silica_eV": -1.601, "slab_gap_eV": 3.92, "highest_filled_state_shares": {"Si": 0.03, "O": 0.96, "Hf": 0.0, "Pr": 0.01, "Ba": 0.0}, "lowest_empty_state_shares": {"Si": 0.0, "O": 0.4, "Hf": 0.59, "Pr": 0.0, "Ba": 0.0}, "threshold_shift_V": -0.025, "largest_force_left_eV_per_angstrom": 0.086, "dopants": {"Ba": {"effective_coordination_number": 7.03, "oxygen_bond_angstrom": 2.757, "share_of_its_oxygens_on_Si": 0.67, "share_of_its_oxygens_on_Hf": 0.4}, "Pr": {"effective_coordination_number": 5.65, "oxygen_bond_angstrom": 2.422, "share_of_its_oxygens_on_Si": 0.55, "share_of_its_oxygens_on_Hf": 0.52}}, "Si_O_Si_bridges": 41, "oxygens_on_one_Si": 14, "O_O_bonds": 0}, "structure_from_the_learned_potentials": {"cell_angstrom": [10.5, 10.5, 30.0], "elements": "Si Si O O Si O O Si O Si Si Si O O O O Si Si O O O O Si O O O O O Si O Si O O O O O Si O Si O Si O O O O O O O O O Si O Si Si Si Si O Si O O O O O Si Si O O O O O O Si O O O O O O Hf O O O O O Hf O O Hf O Hf O O Hf O O O Hf Hf O Hf Hf O O Hf O O O O Hf Hf O Hf Hf Hf O O O O Hf O O O O O O O Hf O Hf Hf O O Hf O O O O Hf Hf Hf O Hf O O O Pr O O O Pr Pr O Pr O O O Ba Pr O Ba Pr O O", "tags": "1001111011100101110100101010010110101001110001111110100011100001001110101122122121122222211111211212222112122221212111122211111121222121212111221111111111111111111", "positions_angstrom": [[9.115, 4.278, 13.226], [10.06, 7.42, 6.558], [2.42, 7.739, 7.696], [3.75, 7.98, 10.003], [3.125, 1.601, 11.965], [8.884, 5.124, 10.157], [8.041, 5.495, 13.346], [6.4, 3.985, 7.104], [5.338, 9.918, 10.531], [2.452, 3.328, 14.453], [8.654, 1.741, 11.582], [7.18, 6.887, 6.252], [9.618, 8.591, 7.61], [7.42, 9.206, 15.604], [2.889, 2.609, 8.62], [2.138, 0.949, 10.825], [10.442, 4.919, 10.542], [7.894, 3.898, 9.797], [6.654, 5.325, 6.162], [0.662, 6.406, 10.427], [2.307, 5.9, 5.901], [6.117, 7.909, 5.521], [5.121, 3.614, 11.338], [0.992, 3.598, 7.094], [4.107, 4.382, 10.273], [8.722, 7.001, 5.692], [0.784, 9.236, 10.006], [6.251, 1.048, 8.668], [8.091, 9.01, 7.975], [9.6, 4.112, 14.769], [3.432, 8.661, 8.547], [2.598, 2.897, 12.819], [4.714, 0.66, 19.826], [0.709, 1.144, 8.542], [8.754, 2.555, 10.134], [4.889, 4.062, 7.674], [0.336, 7.977, 11.027], [2.571, 5.163, 8.375], [4.986, 8.916, 6.146], [4.051, 8.538, 12.475], [1.556, 0.092, 9.535], [1.254, 8.092, 12.335], [0.806, 8.001, 5.654], [0.138, 6.085, 7.319], [6.625, 2.439, 6.523], [6.633, 1.37, 15.493], [7.297, 0.856, 11.296], [9.302, 8.102, 11.464], [0.688, 3.722, 9.679], [6.565, 3.76, 10.681], [4.918, 8.458, 11.086], [2.778, 10.134, 8.539], [3.773, 9.532, 13.749], [1.266, 2.675, 8.429], [3.678, 4.028, 8.74], [6.469, 0.862, 7.043], [6.111, 7.483, 11.429], [6.185, 10.314, 15.58], [10.379, 4.573, 12.17], [7.447, 4.266, 8.304], [7.717, 10.283, 6.987], [4.834, 8.659, 7.752], [3.55, 8.438, 5.459], [6.676, 0.14, 9.98], [1.484, 5.181, 7.149], [7.299, 7.582, 7.737], [5.073, 4.271, 12.788], [7.766, 9.544, 9.459], [9.888, 0.874, 12.035], [5.354, 0.035, 6.119], [5.269, 9.798, 14.322], [2.321, 7.546, 6.082], [10.102, 0.762, 20.698], [5.414, 10.075, 16.988], [3.627, 4.348, 24.489], [6.072, 7.842, 24.537], [0.492, 2.459, 19.026], [6.392, 6.09, 22.725], [7.509, 0.842, 23.005], [9.747, 8.189, 14.729], [3.671, 6.087, 22.529], [9.692, 0.398, 15.223], [4.931, 7.963, 20.058], [8.926, 9.59, 22.528], [7.509, 4.341, 23.011], [8.88, 7.843, 24.486], [3.626, 0.843, 24.48], [2.26, 7.839, 23.007], [6.067, 0.838, 24.53], [4.179, 4.466, 17.204], [10.271, 4.262, 20.609], [0.057, 0.232, 17.581], [1.324, 7.816, 18.766], [0.631, 4.613, 17.235], [8.873, 0.844, 24.481], [2.587, 9.019, 14.653], [1.228, 4.425, 19.123], [10.174, 6.09, 24.114], [2.461, 7.763, 20.834], [2.26, 4.342, 23.011], [4.925, 9.588, 24.108], [6.391, 2.592, 22.723], [1.146, 9.591, 22.727], [6.778, 4.257, 19.051], [5.821, 3.37, 17.396], [6.071, 4.337, 24.541], [7.932, 5.88, 18.735], [8.919, 2.596, 22.529], [4.923, 6.089, 24.116], [2.257, 0.842, 23.009], [3.67, 2.598, 22.53], [9.008, 6.014, 20.415], [7.512, 7.84, 23.01], [3.757, 2.507, 20.354], [1.141, 6.09, 22.72], [8.215, 2.78, 18.667], [2.671, 6.136, 18.585], [0.262, 6.33, 19.545], [9.238, 2.552, 20.413], [8.878, 4.348, 24.486], [3.673, 9.588, 22.524], [1.14, 2.591, 22.719], [0.1, 9.056, 19.777], [8.03, 7.815, 20.865], [2.704, 4.409, 20.828], [7.763, 4.348, 20.89], [0.983, 0.442, 19.3], [5.085, 5.443, 18.943], [10.172, 9.59, 24.116], [3.815, 6.262, 20.349], [0.822, 7.838, 24.536], [0.816, 0.842, 24.538], [4.922, 2.591, 24.116], [5.57, 3.067, 20.132], [0.82, 4.338, 24.537], [7.627, 0.841, 20.787], [3.629, 7.841, 24.479], [3.77, 9.537, 20.407], [10.171, 2.591, 24.114], [9.361, 9.398, 16.425], [3.041, 3.24, 18.578], [8.74, 9.656, 20.335], [6.396, 9.589, 22.717], [8.919, 6.092, 22.528], [3.225, 0.44, 13.084], [0.353, 6.165, 15.452], [5.285, 5.596, 16.048], [2.515, 9.538, 18.824], [2.023, 4.907, 14.425], [0.624, 10.106, 13.589], [10.214, 2.397, 16.481], [3.827, 3.344, 15.4], [6.459, 1.067, 18.404], [8.113, 9.641, 18.375], [0.256, 7.908, 17.123], [8.32, 2.911, 12.739], [6.183, 7.642, 17.66], [6.172, 3.673, 14.756], [4.553, 2.073, 11.345], [2.91, 6.06, 12.236], [7.8, 7.775, 13.026], [1.447, 2.24, 15.063], [2.432, 0.865, 20.855]]}, "structure_after_r2SCAN": {"cell_angstrom": [10.5, 10.5, 30.0], "elements": "Si Si O O Si O O Si O Si Si Si O O O O Si Si O O O O Si O O O O O Si O Si O O O O O Si O Si O Si O O O O O O O O O Si O Si Si Si Si O Si O O O O O Si Si O O O O O O Si O O O O O O Hf O O O O O Hf O O Hf O Hf O O Hf O O O Hf Hf O Hf Hf O O Hf O O O O Hf Hf O Hf Hf Hf O O O O Hf O O O O O O O Hf O Hf Hf O O Hf O O O O Hf Hf Hf O Hf O O O Pr O O O Pr Pr O Pr O O O Ba Pr O Ba Pr O O", "tags": "1001111011100101110100101010010110101001110001111110100011100001001110101122122121122222211111211212222112122221212111122211111121222121212111221111111111111111111", "positions_angstrom": [[9.092, 4.12, 13.12], [10.06, 7.42, 6.558], [2.42, 7.739, 7.696], [3.743, 7.921, 9.964], [3.16, 1.555, 11.81], [8.912, 5.025, 10.179], [8.045, 5.342, 13.294], [6.4, 3.985, 7.104], [5.316, 9.861, 10.479], [2.488, 3.16, 14.255], [8.681, 1.62, 11.435], [7.18, 6.887, 6.252], [9.618, 8.591, 7.61], [7.491, 8.899, 15.197], [2.889, 2.609, 8.62], [2.106, 0.878, 10.779], [10.476, 4.862, 10.544], [7.919, 3.823, 9.758], [6.654, 5.325, 6.162], [0.715, 6.316, 10.392], [2.307, 5.9, 5.901], [6.117, 7.909, 5.521], [5.143, 3.549, 11.26], [0.992, 3.598, 7.094], [4.132, 4.386, 10.255], [8.722, 7.001, 5.692], [0.781, 9.17, 9.917], [6.251, 1.048, 8.668], [8.091, 9.01, 7.975], [9.479, 3.83, 14.672], [3.432, 8.661, 8.547], [2.622, 2.871, 12.608], [4.841, 0.333, 19.436], [0.709, 1.144, 8.542], [8.75, 2.444, 9.994], [4.889, 4.062, 7.674], [0.367, 7.898, 10.936], [2.571, 5.163, 8.375], [4.986, 8.916, 6.146], [4.044, 8.482, 12.397], [1.518, 0.051, 9.488], [1.306, 8.049, 12.22], [0.806, 8.001, 5.654], [0.138, 6.085, 7.319], [6.625, 2.439, 6.523], [6.88, 1.108, 15.415], [7.273, 0.802, 11.269], [9.325, 7.976, 11.307], [0.705, 3.667, 9.695], [6.594, 3.682, 10.634], [4.923, 8.391, 11.025], [2.778, 10.134, 8.539], [3.851, 9.532, 13.629], [1.266, 2.675, 8.429], [3.678, 4.028, 8.74], [6.469, 0.862, 7.043], [6.1, 7.399, 11.354], [6.334, 10.085, 15.319], [10.406, 4.496, 12.178], [7.447, 4.266, 8.304], [7.717, 10.283, 6.987], [4.834, 8.659, 7.752], [3.55, 8.438, 5.459], [6.645, 0.104, 9.955], [1.484, 5.181, 7.149], [7.299, 7.582, 7.737], [5.103, 4.15, 12.725], [7.762, 9.533, 9.453], [9.933, 0.766, 11.835], [5.354, 0.035, 6.119], [5.397, 9.827, 14.02], [2.321, 7.546, 6.082], [10.229, 0.429, 20.273], [5.54, 9.746, 16.687], [3.757, 4.023, 24.05], [6.202, 7.517, 24.098], [0.609, 2.122, 18.632], [6.522, 5.765, 22.285], [7.638, 0.517, 22.565], [9.835, 7.943, 14.437], [3.801, 5.762, 22.089], [9.682, 0.167, 14.91], [5.057, 7.648, 19.669], [9.055, 9.265, 22.088], [7.639, 4.016, 22.571], [9.009, 7.517, 24.046], [3.756, 0.518, 24.04], [2.39, 7.514, 22.567], [6.197, 0.513, 24.09], [4.207, 4.281, 16.874], [10.376, 3.924, 20.218], [0.235, -0.101, 17.161], [1.455, 7.48, 18.37], [0.669, 4.304, 16.947], [9.003, 0.519, 24.042], [2.708, 9.073, 14.601], [1.35, 4.078, 18.765], [10.303, 5.765, 23.674], [2.585, 7.446, 20.407], [2.39, 4.016, 22.572], [5.055, 9.263, 23.669], [6.52, 2.267, 22.283], [1.275, 9.266, 22.287], [6.915, 3.959, 18.605], [5.902, 3.136, 17.004], [6.201, 4.012, 24.101], [8.131, 5.538, 18.26], [9.049, 2.27, 22.089], [5.052, 5.764, 23.677], [2.387, 0.517, 22.57], [3.8, 2.273, 22.091], [9.148, 5.686, 19.981], [7.642, 7.515, 22.571], [3.918, 2.175, 19.934], [1.271, 5.764, 22.28], [8.37, 2.468, 18.209], [2.838, 5.785, 18.139], [0.455, 6.006, 19.238], [9.36, 2.212, 19.984], [9.007, 4.023, 24.047], [3.803, 9.263, 22.085], [1.27, 2.266, 22.28], [0.235, 8.735, 19.367], [8.157, 7.486, 20.414], [2.845, 4.093, 20.428], [7.872, 4.045, 20.449], [1.128, 0.107, 18.88], [5.252, 5.156, 18.62], [10.302, 9.264, 23.676], [3.942, 5.948, 19.95], [0.952, 7.513, 24.097], [0.946, 0.517, 24.099], [5.052, 2.266, 23.676], [5.737, 2.701, 19.665], [0.95, 4.013, 24.097], [7.76, 0.53, 20.345], [3.759, 7.516, 24.039], [3.893, 9.218, 19.974], [10.301, 2.266, 23.674], [9.451, 9.118, 16.073], [3.168, 2.925, 18.2], [8.878, 9.332, 19.906], [6.526, 9.264, 22.277], [9.049, 5.767, 22.089], [3.293, 0.429, 12.954], [0.249, 5.829, 15.201], [5.364, 5.383, 15.747], [2.641, 9.198, 18.399], [2.085, 4.748, 14.342], [0.776, 10.076, 13.39], [10.22, 2.099, 16.233], [3.88, 3.093, 15.152], [6.59, 0.808, 18.04], [8.243, 9.384, 17.959], [0.282, 7.557, 16.82], [8.322, 2.782, 12.588], [6.328, 7.354, 17.316], [6.286, 3.44, 14.58], [4.578, 2.01, 11.167], [3.0, 6.022, 12.215], [7.852, 7.623, 12.905], [1.458, 2.04, 14.764], [2.559, 0.544, 20.428]]}, "notes_on_the_results": {"known_limit": "Where our DFT code holds a lanthanide's 4f shell in the core, it uses pslibrary's PAW files with an added f projector. That projector was set by agreement with VASP, so a repeat in VASP isn't wholly independent. "}, "run_times": ["melt and quench of 2 cells with the learned potential PET-MAD, 64 runs (163 atoms): 4,009 to 5,451 s each on 4 vCPUs (AMD EPYC).", "r²SCAN relaxation in our DFT code, 128 runs (163 atoms): 138 to 1,197 s each on 16 vCPUs (AMD EPYC, Intel Xeon).", "HSE06 single point in our DFT code, 4 runs (163 atoms): 580 to 788 s each on 16 vCPUs (AMD EPYC)."]}